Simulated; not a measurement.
{"formula": "InPaGe2O8", "space_group": "I-4m2", "property": "relaxed structure and formation energy", "method": {"name": "r²SCAN", "program": "dft", "known_error": "On compounds of Pa to Cm in our tests, with or without rVV10, it missed over 50 measured formation enthalpies by 0.07 to 0.08 eV per atom and 147 volumes by 2.2% on average. Its competing phases and elements may have used any of our builds. Put on one zero, their energies agreed within 0.13 meV per atom in nine of ten, but about one magnetic run in fifty ended in another state."}, "notes": ["A learned potential took the relaxation's first steps, and DFT finished it. No distortion of lower symmetry was looked for, except any that an order of spins or orbitals brings, so the crystal may be unstable against one.", "The values with spin–orbit coupling rest on a further run, with no atom moved. All the others leave it out. With Pa to Cm we haven't tested the coupling's effect on the formation energy against measurement, and it can differ much between functionals and between programs.", "The hull is built from a list of measured and predicted phases of these elements, in the same method. Most of those were relaxed by a learned potential and then loosely by DFT, which in a few left the potential's cell as it was.", "In our tests the cohesive energies of Th to Cm missed by up to 1 eV per atom.", "A label such as Ge1 counts that element's sites, in the structure's order.", "Our list of phases has no other structure of this formula, so none was compared.", "Few compounds of Pa have been made, so a missing competing phase is likelier than usual.", "Protactinium has no stable isotope, so this crystal is radioactive.", "Where empty 5f levels set the gap, that in r²SCAN can be far narrower than a hybrid functional's, and we haven't tested it against measurement.", "With spin–orbit coupling a gap in r²SCAN is usually too narrow, so it needn't be nearer the real one than the gap without."], "values": {"formation_energy_eV_per_atom": -2.374, "energy_above_hull_meV_per_atom": 47, "cohesive_energy_eV_per_atom": 5.65, "band_gap_eV": 3.49, "gap_is_direct": false, "least_direct_gap_eV": 3.64, "density_g_per_cm3": 6.73, "volume_Å3_per_atom": 12.73, "magnetic_order": "none", "formation_energy_with_spin_orbit_eV_per_atom": -2.382, "band_gap_with_spin_orbit_eV": 3.31, "least_direct_gap_with_spin_orbit_eV": 3.33, "dimensions_of_bonding": 3, "is_polar": false, "nearest_neighbours_Å": {"Ge–O": 1.74, "In–O": 2.2, "Pa–O": 2.2}, "neighbours": {"In": "8 O (4 at 2.20 and 4 at 2.42 Å)", "Pa": "8 O (4 at 2.20 and 4 at 2.39 Å)", "Ge1": "4 O at 1.74 Å [GeO₄ tetrahedron, angles 95 to 117°]", "Ge2": "4 O at 1.76 Å [GeO₄ tetrahedron, angles 94 to 118°]", "O1": "1 Ge at 1.74 Å, 1 Pa at 2.20 Å and 1 In at 2.42 Å", "O2": "1 Ge at 1.76 Å, 1 In at 2.20 Å and 1 Pa at 2.39 Å"}, "shortest_distances_of_other_pairs_Å": {"In–Ge": 3.22, "Pa–Ge": 3.22, "In–Pa": 3.8, "Ge–Ge": 3.8}, "lowest_mixture_of_other_formulas": [{"formula": "In2Ge2O7", "space_group": "Fd-3m", "share_of_atoms": 0.458, "formation_energy_eV_per_atom": -1.841, "structure_is_from": "the Materials Project"}, {"formula": "Pa2O5", "space_group": "R-3m", "share_of_atoms": 0.292, "formation_energy_eV_per_atom": -3.848, "structure_is_from": "our own calculations"}, {"formula": "GeO2", "space_group": "P4_2/mnm", "share_of_atoms": 0.25, "formation_energy_eV_per_atom": -1.818, "structure_is_from": "the Materials Project"}], "energy_above_that_mixture_meV_per_atom": 47}, "structure": {"cell": {"a": 6.887, "c": 6.442}, "sites": [["In", "2a", 0, 0, 0], ["Pa", "2c", 0, 0.5, 0.25], ["Ge", "2b", 0, 0, 0.5], ["Ge", "2d", 0, 0.5, 0.75], ["O", "8i", 0.1872, 0, 0.6821], ["O", "8i", 0.3133, 0, 0.0635]], "relaxed_in": "r²SCAN", "before_relaxation": {"source": "a calculated one from the Alexandria database", "space_group": "I-4m2", "cell": {"a": 6.962, "c": 6.506}, "sites": [["In", "2a", 0, 0, 0], ["Pa", "2c", 0, 0.5, 0.25], ["Ge", "2b", 0, 0, 0.5], ["Ge", "2d", 0, 0.5, 0.75], ["O", "8i", 0.1879, 0, 0.682], ["O", "8i", 0.3149, 0, 0.0611]]}}, "notes_on_the_results": {"notes": ["Through its 8 O, In shares edges with 4 Pa and 2 Ge, and corners with 4 Ge. Through its 8 O, Pa shares edges with 4 In and 2 Ge, and corners with 4 Ge. Through its 4 O, Ge1 shares edges with 2 In, and corners with 4 Pa. Through its 4 O, Ge2 shares edges with 2 Pa, and corners with 4 In.", "The formation energy is relative to tetragonal In, tetragonal Pa, diamond Ge and O₂ molecules.", "The In₂Ge₂O₇ in the mixture lies 4 meV per atom below a measured form, which is in space group C2/m (COD 8100988).", "No moments survive from a start with parallel spins.", "The band gap is indirect, from the zone-boundary point k = (0.5, 0, 0.5) to the zone-boundary point k = (1, 0, 0). The least direct gap lies at a point near k = (0.14, 0, 0.53). Here k is in the reciprocal axes of the conventional cell."]}, "run_times": {"relaxation_and_ground_state": ["The learned potential PET-MAD, first guess at the structure, which DFT may not use (12 atoms): 12 s on 4 vCPUs (Intel Xeon).", "r²SCAN single point, 3 runs (12 atoms): from 7 s (45 k-points) to 18 s (4×4×4 k-mesh, spin-polarised) on 4 vCPUs (Intel Xeon), summing to 41 s.", "r²SCAN relaxation (12 atoms, 4×4×4 k-mesh, 6 steps): 19 s on 4 vCPUs (Intel Xeon).", "r²SCAN single point with band energies, 6 runs (12 atoms, 4×4×4 k-mesh): from 9 s (bands at 17 k-points) to 17 s (bands at 36 k-points) on 4 vCPUs (Intel Xeon), summing to 80 s.", "r²SCAN+SOC single point with band energies (12 atoms, 45 k-points, bands at 11 k-points): 17 s on 4 vCPUs (Intel Xeon).", "r²SCAN+SOC single point with band energies (12 atoms, 45 k-points, with a search for the band edges over many further k-points): 22 s on 16 vCPUs (Intel Xeon).", "Together these used 17 vCPU-minutes."]}}